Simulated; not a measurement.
{"formula": "Na2ReN3", "space_group": "Cmc2_1", "property": "electric field gradients and quadrupole couplings", "method": {"name": "r²SCAN", "program": "dft", "known_error": "In our tests on 74 crystals, 83 quadrupole couplings of various elements lay typically 10% from the measured ones, and within 25% four times in five, though small ones can be far off."}, "notes": ["The gradients are for atoms at rest. Vzz is the tensor's principal value of largest size. A coupling is the size of eQVzz/h, for the isotope's tabulated quadrupole moment Q (Stone, IAEA, INDC(NDS)-0833, 2021). A site's number counts its element's sites in the structure's order. The gradients are calculated with harder PAW data than usual, which can change the gradients at elements other than Re by about a tenth.", "Spin–orbit coupling is left out, which can move the gradients at and beside Re. In our tests it moved some heavy elements' by next to nothing, and Bi's in Bi₂Se₃ by over half.", "The remaining notes are on the crystal's structure and ground state.", "The gap in r²SCAN is typically 20 to 30% too narrow, by our tests.", "With spin–orbit coupling a gap in r²SCAN is usually too narrow, so it needn't be nearer the real one than the gap without."], "caution": "Some of these results are doubtful; see the notes after them.", "values": {"sites": {"Na": {"Vzz_1e21_V_per_m2": 0.63, "asymmetry": 0.79, "isotope": "23Na", "quadrupole_coupling_size_MHz": 1.59, "highest_NQR_line_MHz": 0.872}, "Re": {"Vzz_1e21_V_per_m2": 18.0, "asymmetry": 0.38, "Vzz_axis": "at 55° to its shortest bond (to N)", "isotope": "187Re", "quadrupole_coupling_size_MHz": 844, "highest_NQR_line_MHz": 246}, "N1": {"Vzz_1e21_V_per_m2": -3.26, "asymmetry": 0.49, "isotope": "14N", "quadrupole_coupling_size_MHz": 1.61, "highest_NQR_line_MHz": 1.41}, "N2": {"Vzz_1e21_V_per_m2": 3.5, "asymmetry": 0.97, "isotope": "14N", "quadrupole_coupling_size_MHz": 1.73, "highest_NQR_line_MHz": 1.72}}}, "structure": {"cell": {"a": 10.823, "b": 6.408, "c": 5.517}, "sites": [["Na", "8b", 0.1639, 0.1622, 0], ["Re", "4a", 0, 0.3481, 0.4812], ["N", "4a", 0, 0.3941, 0.1427], ["N", "8b", 0.1316, 0.2027, 0.5554]], "relaxed_in": "r²SCAN", "starting_structure": "a calculated one from the Alexandria database"}, "ground_state": {"method": "r²SCAN", "program": "dft", "energy_above_hull_meV_per_atom": 26, "magnetic_order": "none"}, "notes_on_the_results": {"notes": ["By Löwdin's projections, Re's d orbitals hold 5.06 electrons, and dxy + dx²−y² − (dxz + dyz)/2 − dz² is +0.03, with z along the axis of Vzz. These counts move charge from anions to cations, so they compare only between sites with like neighbours, and to about 0.03 electron. A positive imbalance makes Vzz more positive, but uneven p orbitals, which aren't counted, often outweigh it.", "Where the asymmetry is near 1, Vzz's sign and axis say little."]}, "run_times": {"this_property": ["r²SCAN single point with electric field gradients (12 atoms, 192 k-points, 800 eV cutoff): 25 s on 4 vCPUs (AMD EPYC).", "r²SCAN single point (12 atoms, 192 k-points): 13 s on 4 vCPUs (AMD EPYC).", "Together these used 2.5 vCPU-minutes."]}}